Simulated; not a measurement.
{"formula": "RbCu(BF4)2", "space_group": "R-3", "property": "relaxed structure and formation energy", "method": {"name": "r²SCAN", "program": "dft", "known_error": "On oxides and halides in our tests, it missed measured formation enthalpies by 0.07 eV per atom and volumes by 1% on average. Its competing phases and elements may have used any of our builds. Put on one zero, their energies agreed within 0.13 meV per atom in nine of ten, but about one magnetic run in fifty ended in another state."}, "notes": ["A learned potential took the relaxation's first steps, and DFT finished it. No distortion of lower symmetry was looked for, except any that an order of spins or orbitals brings, so the crystal may be unstable against one.", "The hull is built from a list of measured and predicted phases of these elements, in the same method. Most of those were relaxed by a learned potential and then loosely by DFT, which in a few left the potential's cell as it was.", "In our tests the cohesive energies of 22 transition metals missed by 0.4 eV per atom on average, and a compound carries its elements' errors in proportion.", "A label such as F1 counts that element's sites, in the structure's order.", "The formation energy is relative to bcc Rb, fcc Cu, α-rhombohedral B and F₂ molecules.", "Our list of phases has no other structure of this formula, so none was compared.", "r²SCAN puts Cu's and Ag's filled d levels too high, so such a compound's gap is typically 1 to 2 eV too narrow, and can close."], "structure": {"cell": {"a": 4.956, "c": 22.611}, "sites": [["Rb", "3a", 0, 0, 0], ["Cu", "3b", 0, 0, 0.5], ["B", "6c", 0, 0, 0.2443], ["F", "6c", 0, 0, 0.3066], ["F", "18f", -0.0006, 0.2679, 0.2247]], "relaxed_in": "r²SCAN", "before_relaxation": {"source": "a calculated one from the Alexandria database", "space_group": "R-3", "cell": {"a": 5.06, "c": 23.125}, "sites": [["Rb", "3a", 0, 0, 0], ["Cu", "3b", 0, 0, 0.5], ["B", "6c", 0, 0, 0.2445], ["F", "6c", 0, 0, 0.3062], ["F", "18f", 0.0055, 0.2685, 0.2252]]}}, "values": {"formation_energy_eV_per_atom": -2.813, "energy_above_hull_meV_per_atom": 53, "cohesive_energy_eV_per_atom": 4.82, "band_gap_eV": 2.17, "gap_is_direct": true, "least_direct_gap_eV": 2.17, "density_g_per_cm3": 3.34, "volume_Å3_per_atom": 13.36, "magnetic_order": "none", "dimensions_of_bonding": 3, "is_polar": false, "nearest_neighbours_Å": {"B–F": 1.4, "Cu–F": 2.26, "Rb–F": 2.92}, "neighbours": {"Rb": "12 F (6 at 2.92 and 6 at 3.06 Å) [distorted RbF₁₂ cuboctahedron]", "Cu": "6 F at 2.26 Å [CuF₆ octahedron]", "B": "4 F (3 at 1.40 and 1 at 1.41 Å)", "F1": "1 B at 1.41 Å and 3 Rb at 2.92 Å", "F2": "1 B at 1.40 Å, 1 Cu at 2.26 Å (B–F–Cu 132°) and 1 Rb at 3.06 Å"}, "lowest_mixture_of_other_formulas": [{"formula": "RbBF4", "space_group": "Pnma", "share_of_atoms": 0.5, "formation_energy_eV_per_atom": -3.255, "structure_is_from": "the Materials Project"}, {"formula": "Cu(BF4)F", "space_group": "C2/c", "share_of_atoms": 0.292, "formation_energy_eV_per_atom": -2.533, "structure_is_from": "Alexandria"}, {"formula": "BF3", "space_group": "P2_1/c", "share_of_atoms": 0.167, "formation_energy_eV_per_atom": -2.998, "structure_is_from": "the Materials Project"}, {"formula": "Cu", "share_of_atoms": 0.042}], "energy_above_that_mixture_meV_per_atom": 53}, "notes_on_the_results": {"notes": ["Through its 6 F, Cu shares corners with 6 B. Through its 4 F, B shares corners with 3 Cu. That count leaves out Rb.", "No moments survive from a start with parallel spins.", "The band gap is direct, at Γ. The valence bands are as high at the zone-boundary point k = (0.5, 0, 0.5), to within 0.01 eV. Here k is in the reciprocal axes of the conventional cell."]}, "run_times": {"relaxation_and_ground_state": ["The learned potential PET-MAD, first guess at the structure, which DFT may not use (12 atoms): 12 s on 4 vCPUs (AMD EPYC).", "r²SCAN single point, 2 runs (12 atoms): 15 s (64 k-points, spin-polarised) and 23 s (256 k-points) on 4 vCPUs (Intel Xeon).", "r²SCAN relaxation (12 atoms, 64 k-points, 7 steps): 17 s on 4 vCPUs (Intel Xeon).", "r²SCAN single point with band energies, 2 runs (12 atoms, 64 k-points): 13 s (bands at 34 k-points) and 15 s (bands at 78 k-points) on 4 vCPUs (Intel Xeon).", "Together these used 6.3 vCPU-minutes."]}}